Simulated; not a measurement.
{"formula": "NiZr2N2", "space_group": "I4/mmm", "property": "optical response and colour of a metal", "method": {"name": "r²SCAN", "program": "dft", "known_error": "In our tests on 21 metals, its reflectance near 633 nm missed the measured one by 4 percentage points in the median, but by 19 to 28 in copper, TiN and AuAl₂, and in an earlier test by 38 in VN."}, "notes": ["The spectrum is that of independent particles, without local fields or spin–orbit coupling. The free electrons' damping isn't calculated, but taken as 0.1 eV. The transitions between bands are smeared by 0.1 eV, and their lifetimes, which would smooth peaks and dips, are left out.", "A reflectance is a flat surface's at normal incidence, and the colour is that of its mirror reflection in daylight. They and ε are means over polarisations. The film is free-standing and has that mean ε, and the sunlight is AM1.5G. The sphere is far smaller than the wavelength, and a value for a range is a mean over photon energy. The dip is the lowest clear local minimum from 390 to 750 nm, and its place is only rough.", "The lowest plasmon is taken as the first energy at which ε₁ rises through zero with an ε₂ under 2, or under 5 if that zero is sharp. The strongest peak of energy loss can lie far higher. Over 8 eV ε₁ often grazes zero, so the plasmon can be many eV wide, and another zero could have counted. Its energy hasn't been tested against measurement."], "structure": {"cell": {"a": 3.206, "c": 11.741}, "sites": [["Ni", "2a", 0, 0, 0], ["Zr", "4e", 0, 0, 0.3539], ["N", "4e", 0, 0, 0.1628]], "relaxed_in": "r²SCAN", "starting_structure": "a calculated one, made by putting other elements into a structure from the Materials Project or the Crystallography Open Database and relaxing it with the learned potential PET-OMat"}, "values": {"unscreened_plasma_energy_of_free_electrons_eV": 4.79, "least_unscreened_plasma_energy_over_polarisations_eV": 3.54, "polarisation_of_plasmon_and_onset": "across c", "lowest_plasmon_eV": 16.08, "interband_onset_eV": null, "reflectance_percent": {"450 nm": 33, "550 nm": 36, "633 nm": 36, "650 nm": 36}, "permittivity_at_633_nm": {"ε1": 4.5, "ε2": 10}, "dip_in_reflectance": {"wavelength_nm": 460, "reflectance_percent": 33}, "interband_ε2": {"0.5 eV": 19, "0.75 eV": 14, "1 eV": 9.7, "1.25 eV": 8.7, "1.5 eV": 8.8, "2 eV": 10, "3 eV": 8.8, "5 eV": 11}, "colour_CIELAB": {"L*": 66, "a*": 0, "b*": 3, "C*": 3}, "sunlight_absorbed_by_an_opaque_piece_percent": 51, "daylight_through_a_10_nm_film_percent": 39, "width_of_hyperbolic_range_eV": 0.0, "absorption_of_a_small_sphere_in_water_um2_per_um3": {"400 to 700 nm": 17, "700 to 1350 nm": 12}, "mean_interband_ε2_from_800_to_2500_nm": 11}, "ground_state": {"method": "r²SCAN", "program": "dft", "energy_above_hull_meV_per_atom": 2, "magnetic_order": "none"}, "notes_on_the_results": {"notes": ["The free electrons' plasma energy is 4.79 eV (5.3 across c and 3.5 along c). The plasmon is given for light polarised across c, where the crystal conducts best. That polarisation's ε₁ first rises through zero at 1.77 eV, but with an ε₂ of 6.3 that is too damped to count as a plasmon. The lowest zero that is sharp, or has little loss, is the plasmon at 16.08 eV. By axis, the lowest plasmons are: none under 8 eV (a zero at 1.77 eV is too damped) across c and 6.76 eV (a zero at 0.81 eV is too damped) along c.", "Up to 8 eV, the mean ε₂ of the transitions between bands has local peaks of 11 at 2.2 eV and 11 at 4.3 eV. For light polarised across c, the ε₂ of the transitions between bands is already over 1 at 0.3 eV, the lowest energy that is looked at, so no onset is given. A clear window, in which it stays under 1 just above the plasmon, is looked for only where the plasmon lies under 5 eV.", "At 633 nm, by axis, ε is 1.6 + 6.3i across c and 10 + 19i along c. Depending on the polarisation, it reflects 30% across c and 48% along c, a contrast of 17 points by the unrounded values.", "Between 0.5 and 5 eV, a small sphere of it in water absorbs with its most prominent peak at 1.59 eV, where its cross-section for each volume is 20 μm² per μm³ and ε is −2.4 + 6.2i for the polarisation that absorbs most. By 5 eV that cross-section has risen further, to 41. The sphere's plasmon needs ε₁ near −3.5 and a small ε₂.", "From 0.81 eV to 1.77 eV, ε₁ is negative for one polarisation and positive for another, and that is the widest of several such stretches. But to count as hyperbolic it has to be larger in size than ε₂ in both, and no such range is 0.05 eV wide. Within that stretch it comes nearest at 1.45 eV, where ε is −4.9 + 6.5i across c and 11 + 15i along c."]}, "run_times": {"this_property": ["r²SCAN single point with independent-particle optics (5 atoms, 1,125 k-points, 36 empty bands, k·p interpolation between the k-points): 5.6 min on 4 vCPUs (AMD EPYC)."]}}